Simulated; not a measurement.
{"formula": "GaPoBr", "space_group": "P2_1/c", "property": "point defect", "of": {"defect": "Zn on Ga's site"}, "method": {"name": "r²SCAN+rVV10 supercell at one k-point, searched from several starting structures in PBEsol, corrected for its size, and set against HSE06's band edges", "program": "VASP 6.6.1, with our DFT code for the band edges and the permittivity, and pydefect 0.10.1 for the correction", "known_error": "Twenty-four acceptors' levels were 0.26 eV from measured ones on average, and mostly too deep, and localised holes were up to 0.8 eV too deep; formation energies were 0.5 eV off for Schottky and Frenkel pairs, nearly all in halides, and a like calculation of neutral oxygen vacancies was 0.8 eV off."}, "notes": ["Charges from +3 to −1 were calculated, in a supercell of 48 atoms whose images lie 11.0 Å apart. There, at one mean-value k-point, away from Γ, VASP relaxed 15 defect structures with PBEsol, and then, with r²SCAN+rVV10, the best at each charge that the defect held. A relaxation stops, often at its first step in the second functional, once it is predicted to gain under 4 meV more in the first or 8 meV in the second, and that gain is counted. One that runs out of steps may have up to 50 meV left. The size correction (after Kumagai and Oba) uses a static permittivity of 6.0 to 12.3 by axis.", "Only the nearest neighbours are listed, so longer bonds may be left out.", "The remaining notes are on the crystal's structure and ground state.", "Nearly all the compounds of Po from which the hull is built are copies of like elements' compounds, so a missing competing phase is likelier than usual.", "Without spin–orbit coupling, the gap in r²SCAN+rVV10 of a compound of Pb, Bi or Po can be far wider than the real one, as it is in PbTe and Bi₂Te₃.", "With spin–orbit coupling a gap in r²SCAN+rVV10 is usually too narrow, so it needn't be nearer the real one than the gap without."], "caution": "Some of these results are doubtful; see the notes after them.", "structure": {"cell": {"a": 7.424, "b": 7.317, "c": 8.154, "beta": 117.71}, "sites": [["Ga", "4e", 0.0341, 0.1999, 0.3983], ["Po", "4e", 0.2063, 0.6379, 0.9322], ["Br", "4e", 0.3195, 0.1153, 0.0833]], "relaxed_in": "r²SCAN+rVV10", "starting_structure": "a guess, made by putting other elements into another crystal's structure, with its cell estimated from like compounds, by learned potentials and a fit to DFT's volumes"}, "values": {"host_band_gap_eV": 2.19, "stable_charges": [0, -1], "further_charges_may_be_stable": true, "transition_levels": [{"charges": "0/-1", "above_valence_band_eV": 0.71, "below_conduction_band_eV": 1.49, "kind": "hole localised at the defect"}], "formation_energy_with_fermi_level_at_valence_band_top_eV": {"+1": 0.96, "0": 0.92, "-1": 1.63}, "formation_energy_with_fermi_level_in_mid_gap_eV": 0.53, "growth_for_these_energies": {"favours_the_defect": "most", "chemical_potentials_from_elements_at_0_K_eV": {"Zn": -0.83, "Ga": -0.59}, "in_equilibrium_with": ["elemental Po", "solid Ga₃Po₃Br (structure by analogy)", "solid ZnBr₂ from the Materials Project"]}, "unpaired_electrons": {"0": 1, "-1": 0}, "capture_of_a_carrier": {"charge_before": 0, "captures": "electron", "zero_phonon_line_eV": 1.49, "relaxation_energy_eV": 0.9, "mean_phonon_energy_meV": 10, "huang_rhys_factor": 85.5, "classical_barrier_to_nonradiative_capture_eV": 0.1, "emission_peak_if_radiative_eV": 0.59, "emission_width_at_300_K_eV": 0.51}}, "ground_state": {"method": "r²SCAN+rVV10", "program": "our DFT code", "energy_above_hull_meV_per_atom": 20, "magnetic_order": "none"}, "notes_on_the_results": {"notes": ["Aligned by the mean electrostatic potential, HSE06's valence-band top lies 0.22 eV below r²SCAN+rVV10's, and its conduction-band bottom 0.18 eV above r²SCAN+rVV10's, whose gap is 1.79 eV with the supercell's settings. These values leave out spin–orbit coupling, which narrows the ground state's gap by 0.56 eV. Unless it is said below, a deep level stays put while those edges move, so its depth changes by that edge's shift.", "At the level (0/−1) the hole is localised on a single Po (one with 2 Ga and 1 Zn neighbours). Its energy is taken from the orbital that it empties, in the distorted cell with that orbital filled, since r²SCAN would spread it out, and moves with the valence-band top from r²SCAN to HSE06. It isn't known whether the defect can turn positive, since no starting structure put a second hole into the first one's distortion.", "At a charge of −1, it has 1 Br at 2.39 Å and 3 Po at 2.71 to 2.78 Å, where Ga had 1 Br at 2.37 Å and 3 Po at 2.72 to 2.76 Å. At a charge of 0 the defect has the localised hole. 63% of its orbital is on one Po, with 12% on one Br nearby. The Po's 2 bonds to Ga, of 2.68 to 2.73 Å, change by between −0.01 and +0.02 Å, and its bond to Zn, of 2.73 Å, lengthens by 1.15 Å. The Po moves 0.45 Å relative to those neighbours.", "At a charge of +1 it or the atoms near it can rearrange, but the best such structure that was found misses being stable by 0.04 eV where it comes nearest: it has 2 Br at 2.35 to 2.85 Å and 2 Po at 2.66 Å, where Ga had 1 Br at 2.37 Å and 3 Po at 2.72 to 2.76 Å (of which 1 Po is now 4.43 Å away), and lies 1.1 Å off the site, and one Br atom has moved 0.8 Å towards the defect's site, and one Br and one Po have formed a bond of 2.74 Å.", "At a charge of 0 the defect can capture an electron from the conduction-band bottom, which frees 1.49 eV. The atoms then move, by 11.3 amu^½ Å in mass-weighted distance, and give 0.90 eV to phonons, so the emission peaks at 0.59 eV. Of that relaxation, 0.12 eV is the correction for the cell's size, mostly for the ions' polarisation beyond it. The motion and its forces are only those within the cell. By the forces that set off that motion, the phonons' mean energy is 10 meV, and so the Huang–Rhys factor is 86. That makes the band 0.23 eV wide at half its height in the cold, and 0.51 eV at 300 K. The two states' parabolas cross 0.10 eV up, which is the classical barrier to capture without light. Any error in HSE06's gap passes into these energies. Stiff modes rule the phonons' mean energy, so the Huang–Rhys factor is a lower bound. In our tests in GaN, this method's emission peaks were 0.15 to 0.9 eV too low.", "Br₂ is taken as no richer than at 1000 K and 1 bar, and all else is at 0 K. With the Fermi level less than 0.57 eV below the conduction-band bottom its energy is below zero, so it would form until it had pushed the Fermi level back.", "The remaining notes are on the crystal's structure and ground state.", "The crystal lies 20 meV per atom above another structure of this formula, one built by analogy with a form of GaTeCl, in space group Pnnm."]}, "run_times": {"this_property": ["Our DFT code, r²SCAN single point (12 atoms, 30 k-points): 18 s on 4 vCPUs (Intel Xeon).", "Our DFT code, r²SCAN single point (12 atoms, 5×5×5 k-mesh): 14 s on 16 vCPUs (Intel Xeon).", "Our DFT code, r²SCAN single point with band energies (12 atoms, 30 k-points, bands at 85 k-points): 25 s on 16 vCPUs (Intel Xeon).", "Our DFT code, r²SCAN single point with band energies, 3 runs (12 atoms): from 23 s (30 k-points, bands at 10 k-points) to 44 s (48 k-points, bands at 4 k-points) on 4 vCPUs (Intel Xeon), summing to 1.7 min.", "Our DFT code, HSE06 single point with band energies (12 atoms, 30 k-points, bands at 2 k-points): 3.3 min on 16 vCPUs (Intel Xeon).", "Our DFT code, r²SCAN DFPT Γ-point phonons, permittivity and Born charges with their ground state (12 atoms, 36 k-points, 360-point k-mesh for the field's response in a reduced basis): 26 min on 16 vCPUs (Intel Xeon).", "pydefect, finite-size charge corrections, 24 runs: 2 to 3 s each on 4 vCPUs, summing to 55 s.", "Its runs, timed or not, include those on the perfect crystal, and any on an element, but not those behind its hull of competing phases."]}}